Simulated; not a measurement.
{"formula": "RhGaSn", "space_group": "F-43m", "property": "optical response and colour of a metal", "method": {"name": "r²SCAN", "program": "dft", "known_error": "In our tests on 21 metals, its reflectance near 633 nm missed the measured one by 4 percentage points in the median, but by 19 to 28 in copper, TiN and AuAl₂, and in an earlier test by 38 in VN."}, "notes": ["The spectrum is that of independent particles, without local fields or spin–orbit coupling. The free electrons' damping isn't calculated, but taken as 0.1 eV. The transitions between bands are smeared by 0.1 eV, and their lifetimes, which would smooth peaks and dips, are left out.", "A reflectance is a flat surface's at normal incidence, and the colour is that of its mirror reflection in daylight. They and ε are means over polarisations. The film is free-standing and has that mean ε, and the sunlight is AM1.5G. The sphere is far smaller than the wavelength, and a value for a range is a mean over photon energy. The dip is the lowest clear local minimum from 390 to 750 nm, and its place is only rough.", "The lowest plasmon is taken as the first energy at which ε₁ rises through zero with an ε₂ under 2, or under 5 if that zero is sharp. The strongest peak of energy loss can lie far higher. Over 8 eV ε₁ often grazes zero, so the plasmon can be many eV wide, and another zero could have counted. Its energy hasn't been tested against measurement.", "The remaining notes are on the crystal's structure and ground state.", "r²SCAN puts grey tin, the reference for Sn, about 0.1 eV per atom too far below white tin, the metal (against the real difference in Mehl et al., arXiv:2010.07168). So a metal's formation energy can be about 0.1 eV too high for each Sn atom, as our fit to measured intermetallics also finds, with a wide scatter. That changes its energy above the hull only where elemental Sn is a competing phase."], "structure": {"cell": {"a": 6.104}, "sites": [["Rh", "4a", 0, 0, 0], ["Ga", "4c", 0.25, 0.25, 0.25], ["Sn", "4d", 0.75, 0.75, 0.75]], "relaxed_in": "r²SCAN", "starting_structure": "a calculated one from the Open Quantum Materials Database"}, "values": {"unscreened_plasma_energy_of_free_electrons_eV": 7.51, "lowest_plasmon_eV": 14.39, "interband_onset_eV": null, "reflectance_percent": {"450 nm": 46, "550 nm": 41, "633 nm": 46, "650 nm": 52}, "permittivity_at_633_nm": {"ε1": -2.5, "ε2": 6.9}, "dip_in_reflectance": {"wavelength_nm": 600, "reflectance_percent": 39}, "interband_ε2": {"0.5 eV": 26, "0.75 eV": 20, "1 eV": 10, "1.25 eV": 6.2, "1.5 eV": 5.4, "2 eV": 6.6, "3 eV": 16, "5 eV": 6.3}, "plasmonic_quality_−ε1/ε2_at_633_nm": 0.36, "colour_CIELAB": {"L*": 71, "a*": 3, "b*": -5, "C*": 6}, "sunlight_absorbed_by_an_opaque_piece_percent": 32, "daylight_through_a_10_nm_film_percent": 40, "absorption_of_a_small_sphere_in_water_um2_per_um3": {"400 to 700 nm": 21, "700 to 1350 nm": 4.9}, "mean_interband_ε2_from_800_to_2500_nm": 13}, "ground_state": {"method": "r²SCAN", "program": "dft", "energy_above_hull_meV_per_atom": 86, "magnetic_order": "none"}, "notes_on_the_results": {"notes": ["The mean ε₁ first rises through zero at 2.07 eV, but with an ε₂ of 8.3 that is too damped to count as a plasmon. The lowest zero that is sharp, or has little loss, is the plasmon at 14.39 eV.", "Up to 8 eV, the mean ε₂ of the transitions between bands has local peaks of 17 at 3.0 eV, 8.0 at 4.2 eV and 12 at 6.3 eV. It is already over 1 at 0.3 eV, the lowest energy that is looked at, so no onset is given. A clear window, in which it stays under 1 just above the plasmon, is looked for only where the plasmon lies under 5 eV.", "Between 0.5 and 5 eV, a small sphere of it in water absorbs with its most prominent peak at 4.50 eV, where its cross-section for each volume is 76 μm² per μm³ and ε is −1.4 + 5.6i. The sphere's plasmon needs ε₁ near −3.5 and a small ε₂."]}, "run_times": {"this_property": ["r²SCAN single point with independent-particle optics (3 atoms, 1,024 k-points, 46 bands, k·p interpolation between the k-points): 19 s on 4 vCPUs (Intel Xeon)."]}}